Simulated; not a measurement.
{"material": "Pd₅Al₃ with Ni on 8 of 20 Pd sites and Zn on 5 of 12 Al sites", "family": "alloyed compounds of solder joints and wire bonds", "design": {"compound": "Pd5Al3", "pad_additive": "Ni", "pad_percent": 40, "solder_additive": "Zn", "solder_percent": 40}, "formula": "Pd12Ni8Al7Zn5", "started_from": "a structure of the plain compound from a list of calculated crystals, which a learned potential may have relaxed", "space_group_of_that_start": "Pbam", "method": "r²SCAN, at 0 K, with the cell and atoms relaxed and without spin–orbit coupling", "check_against_measurements": {"summary": "For plain compounds the change of volume passed its check against diffraction, where differences between two missed by 1.6 percentage points (root mean square, 106 crystals), or 2.1 for those of Fe and Co (19). So did an additive's effect on it in alloys without Fe or Co, missing by 0.8 in 10 series. The heat was compared with calorimetry on 52 crystals, and on 11 additions, whose effects it missed by 3.7 kJ for each mole of atoms, against a bar of 2.5, and the energy above rivals is unchecked.", "properties": {"change of volume": {"bar": "missed, with an error in an additive's effect of 1.01 percentage points in alloys with Fe or Co, the only ones that missed, against a bar of 1 and 1.7 for predicting no change", "least_change_taken_as_resolved": "2.2 percentage points"}, "heat of reaction": {"bar": "missed, with an error in a change of 11 kJ for each mole of atoms, against a bar of 8 and 27 for predicting no change", "least_change_taken_as_resolved": "11.1 kJ/mol of atoms"}}}, "warnings": "The compound is in the lowest of the ordered structures that were tried, which isn't always the one that is known, and it may form only when hot or under pressure. Most measured compounds of Cu, Ni, Fe and Co give out more heat than is calculated, so a positive heat needn't mean that one doesn't form. The rivals are the elements and a list of binary compounds, calculated in the same way, with no solid solutions or ternary compounds. Phonons aren't tested.", "volume_change_on_forming_from_the_solid_elements_percent": -6.11, "heat_of_formation_kJ_per_mole_of_atoms": -55.87, "energy_above_its_rivals_kJ_per_mole_of_atoms": 5.58, "rivals_lowest_mixture_by_shares_of_the_atoms": {"Ni3Al": 0.203, "Ni5Al3": 0.156, "Pd2Al": 0.328, "PdZn": 0.312}, "largest_move_of_an_atom_on_relaxing_angstrom": 0.26, "largest_strain_of_the_cells_shape_percent": 1.0, "passes_the_test_of_stability": false, "test_of_stability": "On relaxing, no atom moves by over 0.6 Å and the cell's shape strains by at most 12%. The crystal also lies at most 5 kJ for each mole of atoms above its rivals, or, if the compound without additives already lies above its own rivals, at most 5 kJ more than that.", "volume_cubic_angstrom_per_atom": 13.107, "density_g_per_cm3": 8.957, "structure_before_relaxing": {"cell_angstrom": [[6.542, 0.0, 0.0], [-1.8195, 6.2838, 0.0], [-2.3612, -3.1419, 10.2143]], "symbols": ["Al", "Zn", "Al", "Zn", "Al", "Al", "Ni", "Ni", "Pd", "Pd", "Pd", "Ni", "Ni", "Ni", "Ni", "Pd", "Al", "Zn", "Zn", "Zn", "Al", "Al", "Pd", "Pd", "Pd", "Pd", "Pd", "Pd", "Pd", "Ni", "Ni", "Pd"], "fractional_positions": [[0.0, 0.0, 0.0], [0.0, 0.5, 0.5], [0.15234, 0.98981, 0.64215], [0.34766, 0.51019, 0.35785], [0.51019, 0.84766, 0.85785], [0.98981, 0.65234, 0.14215], [0.2899, 0.10377, 0.89367], [0.2101, 0.39623, 0.10633], [0.39623, 0.7101, 0.60633], [0.10377, 0.7899, 0.39367], [0.75, 0.75, 0.5], [0.25, 0.75, 0.0], [0.33434, 0.43302, 0.76736], [0.66566, 0.56698, 0.23264], [0.06698, 0.66566, 0.73264], [0.93302, 0.33434, 0.26736], [0.5, 0.5, 0.0], [0.5, 0.0, 0.5], [0.65234, 0.48981, 0.64215], [0.84766, 0.01019, 0.35785], [0.01019, 0.34766, 0.85785], [0.48981, 0.15234, 0.14215], [0.7899, 0.60377, 0.89367], [0.7101, 0.89623, 0.10633], [0.89623, 0.2101, 0.60633], [0.60377, 0.2899, 0.39367], [0.25, 0.25, 0.5], [0.75, 0.25, 0.0], [0.83434, 0.93302, 0.76736], [0.16566, 0.06698, 0.23264], [0.56698, 0.16566, 0.73264], [0.43302, 0.83434, 0.26736]]}, "structure_after_relaxing": {"cell_angstrom": [[6.5181, 0.0506, 0.0017], [-1.7644, 6.2673, -0.0002], [-2.3741, -3.1584, 10.2441]], "symbols": ["Al", "Zn", "Al", "Zn", "Al", "Al", "Ni", "Ni", "Pd", "Pd", "Pd", "Ni", "Ni", "Ni", "Ni", "Pd", "Al", "Zn", "Zn", "Zn", "Al", "Al", "Pd", "Pd", "Pd", "Pd", "Pd", "Pd", "Pd", "Ni", "Ni", "Pd"], "fractional_positions": [[0.02385, 0.00082, 0.00529], [-0.00503, 0.50702, 0.5041], [0.15902, 0.983, 0.64579], [0.33611, 0.52262, 0.35894], [0.50464, 0.83261, 0.86055], [0.98699, 0.65306, 0.13623], [0.29534, 0.09432, 0.88943], [0.21675, 0.39582, 0.1078], [0.39732, 0.71653, 0.61975], [0.08967, 0.79472, 0.382], [0.74648, 0.75512, 0.49736], [0.25243, 0.74478, -0.00528], [0.3413, 0.41549, 0.76486], [0.65025, 0.57311, 0.23357], [0.09645, 0.66841, 0.75398], [0.92003, 0.3405, 0.25264], [0.49326, 0.48687, -0.0017], [0.49973, 0.00606, 0.5029], [0.66031, 0.47975, 0.63868], [0.836, 0.02872, 0.36312], [0.04294, 0.35034, 0.86832], [0.47469, 0.15628, 0.1335], [0.79435, 0.59521, 0.88978], [0.71365, 0.8874, 0.10599], [0.90662, 0.22582, 0.62486], [0.588, 0.28974, 0.37944], [0.2473, 0.25221, 0.50378], [0.75181, 0.23436, -0.01122], [0.84706, 0.93059, 0.76911], [0.16075, 0.08542, 0.23707], [0.56272, 0.16306, 0.7423], [0.4092, 0.8302, 0.24705]]}, "additives_sites": "One ordered arrangement, the lowest that the learned potential PET-MAD found on relaxing candidates. It also gave the starting volume.", "run_times": ["search of arrangements with the learned potential PET-MAD (32 atoms): 214 s on 16 vCPUs (Intel Xeon).", "r²SCAN relaxation of the cell (32 atoms): 3,118 s on 16 vCPUs (Intel Xeon).", "r²SCAN relaxation of the cell (32 atoms): 1,150 s on 60 vCPUs (Intel Xeon).", "r²SCAN bands in the DFT code (32 atoms): 175 s on 60 vCPUs (Intel Xeon)."]}